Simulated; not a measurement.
{"formula": "CsErSiS4", "space_group": "P2_12_12_1", "property": "Bader charges", "method": {"name": "r²SCAN+rVV10, with Bader's analysis of the density", "program": "our DFT code", "known_error": "In our tests on ten compounds of lanthanides with 4f in the core, our DFT code's charge on the lanthanide was 0.03 to 0.08 e higher than VASP's, and no other element's differed by more."}, "notes": ["A Bader charge is not an oxidation state: in a salt it's usually smaller, and in an alloy it also counts how the atoms share the space.", "Our own script averages the atoms' charges, and gives any maximum of the density on a bond between two like atoms of a non-metal or metalloid to those atoms.", "The remaining notes are on the crystal's structure and ground state.", "Er is calculated as trivalent, with its 4f electrons held in the core, so their moment and levels are left out. Its PAW file is pslibrary's, regenerated with an added f projector that was set by agreement with VASP.", "The gap in r²SCAN+rVV10 is usually too narrow, but the 4f levels that are left out, above all Pr's and Tb's, can really lie inside a wide gap, and make the real one narrower still."], "values": {"mean_charges_e": {"Cs": 0.84, "Er": 2.0, "Si": 2.71, "S": -1.39}, "mean_basin_volumes_Å3": {"Cs": 37.9, "Er": 15.0, "Si": 5.3, "S": 31.0}}, "structure": {"cell": {"a": 6.267, "b": 6.633, "c": 17.537}, "sites": [["Cs", "4a", 0.001, 0.0102, 0.0309], ["Er", "4a", 0.2078, 0.5186, 0.7281], ["Si", "4a", 0.2098, 0.0205, 0.3324], ["S", "4a", 0.0571, 0.5155, 0.0955], ["S", "4a", 0.0641, 0.7465, 0.8528], ["S", "4a", 0.1021, 0.2459, 0.8437], ["S", "4a", 0.1055, 0.0769, 0.2196]], "relaxed_in": "r²SCAN+rVV10", "starting_structure": "a measured one from the Crystallography Open Database"}, "ground_state": {"method": "r²SCAN+rVV10", "program": "our DFT code", "energy_above_hull_meV_per_atom": 0, "magnetic_order_without_4f_moments": "none"}, "run_times": {"this_property": ["Our DFT code, r²SCAN+rVV10 single point with Bader charges (28 atoms, 60 k-points): 30 s on 16 vCPUs (AMD EPYC)."]}}